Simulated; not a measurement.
{"formula": "BaCa(SO4)2", "space_group": "P-3m1", "property": "Seebeck coefficient against doping and temperature", "of": {"carriers": "holes"}, "method": {"name": "Boltzmann equation at a constant relaxation time, on r²SCAN's bands with spin–orbit coupling", "program": "The DFT code and BoltzTraP2 26.3.1", "known_error": "In our only tests with gaps over 1 eV in r²SCAN, on three oxides and TiCoSb, whose gaps reach 2.2 eV, it fell short of all 14 measured coefficients, typically by a third."}, "notes": ["BoltzTraP2 interpolated the bands from 49 k-points that symmetry leaves distinct, and misses further points near the edges by about 1 meV.", "Each mass is that of one parabolic band with as many holes and the same conductivity or Seebeck coefficient.", "While one sign of carrier conducts, the coefficient depends on how the relaxation time changes with energy, and not on its length. The second set of values has scattering in proportion to the density of states, which in doped crystals missed measurements by more, nearly always falling short, and sometimes had the wrong sign.", "Doping only moves the Fermi level in the static crystal's bands, which is crude at 10²¹ per cm³. Phonon drag and polarons are left out, and whether the crystal can be so doped or so heated isn't calculated.", "The remaining notes are on the crystal's structure and ground state.", "The gap in r²SCAN is typically 20 to 30% too narrow, by our tests."], "caution": "Some of these results are doubtful; see the notes after them.", "structure": {"cell": {"a": 5.333, "c": 7.754}, "sites": [["Ba", "1a", 0, 0, 0], ["Ca", "1b", 0, 0, 0.5], ["S", "2d", "1/3", "2/3", 0.2331], ["O", "2d", "1/3", "2/3", 0.0427], ["O", "6i", 0.1823, 0.8177, 0.2961]], "relaxed_in": "r²SCAN", "starting_structure": "a calculated one from the Alexandria database"}, "values": {"net_doping_per_cm3": [1e+18, 1e+19, 1e+20, 1e+21], "seebeck_coefficient_microvolt_per_K": {"300 K": [670, 472, 276, 103], "600 K": [760, 562, 365, 178], "900 K": [818, 620, 422, 230]}, "seebeck_coefficient_with_scattering_by_density_of_states_microvolt_per_K": {"300 K": [623, 425, 228, 56], "600 K": [701, 503, 305, 114], "900 K": [755, 556, 358, 164]}, "seebeck_coefficient_by_axis_microvolt_per_K": {"a": {"300 K": [668, 470, 275, 100], "600 K": [755, 556, 359, 171], "900 K": [812, 614, 416, 224]}, "c": {"300 K": [849, 652, 462, 304], "600 K": [928, 729, 529, 318], "900 K": [919, 721, 522, 317]}}, "conductivity_over_relaxation_time_1e18_per_ohm_m_s": {"300 K": [0.0098, 0.098, 0.96, 8.3], "600 K": [0.0069, 0.069, 0.68, 5.9], "900 K": [0.0048, 0.048, 0.47, 4.3]}, "conductivity_over_relaxation_time_by_axis_1e18_per_ohm_m_s": {"a": {"300 K": [0.015, 0.15, 1.4, 12], "600 K": [0.01, 0.1, 0.98, 8.4], "900 K": [0.0067, 0.067, 0.67, 6.0]}, "c": {"300 K": [0.00018, 0.0018, 0.019, 0.37], "600 K": [0.00064, 0.0064, 0.066, 0.81], "900 K": [0.00083, 0.0083, 0.084, 0.89]}}, "fermi_level_below_the_valence_band_top_eV": {"300 K": [-0.14, -0.08, -0.02, 0.07], "600 K": [-0.35, -0.23, -0.11, 0.03], "900 K": [-0.58, -0.4, -0.22, -0.04]}, "conductivity_mass_in_electron_masses": {"300 K": [2.9, 2.9, 2.9, 3.4], "600 K": [4.1, 4.1, 4.2, 4.8], "900 K": [5.9, 5.9, 6.0, 6.6]}, "seebeck_mass_in_electron_masses": {"300 K": [3.9, 3.9, 3.9, 3.7], "600 K": [3.9, 3.9, 3.9, 3.9], "900 K": [4.1, 4.1, 4.1, 4.1]}, "highest_power_factor_over_relaxation_time_1e10_W_per_m_K2_s": {"300 K": 10, "600 K": 19, "900 K": 23}, "doping_at_that_power_factor_per_cm3": {"300 K": 5e+20, "600 K": 1e+21, "900 K": 1e+21}, "seebeck_coefficient_at_that_power_factor_microvolt_per_K": {"300 K": 155, "600 K": 178, "900 K": 230}, "gap_of_these_bands_eV": 6.01}, "ground_state": {"method": "r²SCAN", "program": "dft", "energy_above_hull_meV_per_atom": 37, "magnetic_order": "none"}, "notes_on_the_results": {"notes": ["The bands have a gap of 6.01 eV, against a gap of 6.00 eV without spin–orbit coupling.", "Within 0.3 eV of their top, the valence bands have maxima at Γ (one valley), at A (one valley, 0.05 eV lower), at A (one valley, 0.24 eV lower) and at A (one valley, 0.26 eV lower). Valleys with a barrier of under 15 meV between them count as one.", "The values without an axis are for grains of all orientations side by side. It can conduct under 5% as well along c as it does at best, so the coefficient there is of little use.", "The highest power factor is sought among the dopings of 10¹⁷ to 10²¹ per cm³ that give the coefficient the carriers' own sign, and leave the Fermi level within 0.5 eV of the gap. At 600 and 900 K it is still rising at one of those limits."]}, "run_times": {"this_property": ["r²SCAN+SOC single point with band energies, 2 runs (12 atoms, 75 k-points): 14 s (bands at 31 k-points) and 21 s (bands at 38 k-points) on 16 vCPUs (Intel Xeon).", "BoltzTraP2, band interpolation and Boltzmann transport (12 atoms, 8 bands, 49 irreducible k-points): 4 s on 4 vCPUs (Intel Xeon).", "BoltzTraP2, band interpolation and search for valleys (12 atoms, 8 bands, 49 irreducible k-points): 2 s on 4 vCPUs (Intel Xeon).", "Together these used 9.7 vCPU-minutes."]}}